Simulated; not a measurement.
{"property": "core-level binding energies and their shifts (XPS)", "surface": "bare monoclinic HfO₂(-111)", "species": "Si2H6 (disilane), after a reaction on the surface. It is split into SiH3 (bonded to the surface's O) and SiH3 (bonded to the surface's Hf). Within the adsorbate 1 Si–Si bond opened.", "structure_from": "r²SCAN+rVV10 in our DFT code relaxed it, after a search with a learned potential. That search was for the whole adsorbate and met this product on the way, so other products may lie lower, and the barrier to it wasn't calculated. In that functional it lies at -1.45 eV from the clean slab and the free adsorbate.", "series": ["Core levels of the products of the adsorption of Si2H6 on bare oxides, changing the oxide", "Core levels of the products of the adsorption of Si2H6 on monoclinic HfO₂(-111), changing how the surface is ended"], "slab": "The slab was cut from the bulk crystal, with 3 trilayers, of which the lowest is held. Its back is bare and relaxed. Here its cell has 72 O, 36 Hf, 2 Si and 6 H in all, on 1.31 nm², which makes 0.76 of the added species per nm².", "definition": "A binding energy is the energy that takes one electron out of that atom's core shell, with the other electrons relaxed and the nuclei held, as in the main line of an X-ray photoelectron spectrum (XPS). It counts from the clean face's vacuum level, with the substrate's own lines held where they are on the clean face, as spectra are aligned in practice. A measured spectrum counts from the sample's Fermi level, and so lies several eV lower, so it's the distances between the lines here, the substrate's included, that compare with one. A shift is this line less the other, so that a positive one is a higher binding energy. Its initial-state part is the change in the depth of the shell's Kohn–Sham level without a hole, and its final-state part is the rest, which is negative where the hole is better screened. Satellites, multiplets and vibrations are left out.", "method": "Plane-wave PAW DFT in VASP 6.6.1, in r²SCAN, HSE06 and PBEsol, all on that one structure, with a cutoff of 450 eV, real-space projectors, Gaussian smearing of 0.05 eV, the Γ point, and the Coulomb kernel cut off across the vacuum. The PAW files are O, Hf_sv_GW, Si_GW and H. Each energy is the difference of two self-consistent total energies, with and without the hole (ΔSCF). The hole is spherical and has no spin, and the rest of the core is frozen. The runs have no spin. The electron leaves the slab. Our own classical correction turns the thin slab, with a hole in every cell, into a thick solid with one hole. It treats the hole as a charge in a layered dielectric (after Komsa and Pasquarello, Phys. Rev. Lett. 110, 095505, 2013), whose permittivity is the slab's own answer to a field in r²SCAN. With a hole the bands' fillings are held, with few or no empty bands, so VASP's warnings of too few bands and of their order are expected. The energy is minimised until a step gains under 3 meV, or for at most 16 steps (twice, if those still gain over 30), in PBEsol from the ground state's orbitals, and then in each other functional from the last one's. That aims at the state which grows out of the ground state, though where the hole pulls an empty level down, electrons can drift into it. Charges are Bader's, from critic2, and count the hole's own. They're only a rough guide to a shift, since a hole makes its atom's basin swell, and the border between two atoms of one element moves easily. So a species' gain of Bader electrons overstates what the hole draws from the slab, most of all where its atom is bonded to the surface. A bond here is a distance within about 0.4 Å of the sum of two covalent radii. For H that is 0.3 Å, so a line's fragment may be named without an H that bridges to the surface.", "scale": "The calculation gives only differences, so each functional is made to match one measured line of each element, which no shift depends on: Si 2p3/2 at 107.1 eV in SiH4 gas (our estimate from the 107.3 eV that Ozaki et al., 2016 give for Si 2p, which we take for the doublet's centre); Hf 4f7/2 at 14.2 eV from the Fermi level in hafnium (as given by the X-Ray Data Booklet), with HSE06 made to match r²SCAN on HfCl4 gas instead; O 1s at 539.9 eV in H2O gas (as given by Ozaki et al., 2016). ", "known_errors": "Our lab check was on OH, water and small molecules on oxides, half of them on TiO₂. r²SCAN missed 14 measured shifts between two lines of one element in one sample by 0.30 eV on average, or 11% of their mean size (HSE06 by 0.31 eV and PBEsol by 0.29 eV), and by 1.1 at most, and had the right sign in 14 of the 14 of 0.2 eV or more. It missed 4 distances between lines of unlike elements by 0.34 eV on average, or 0.16% (HSE06 by 0.26 eV and PBEsol by 0.53 eV), and by 0.5 at most. That met our own marks. It had no case like this one, with such a species on this sort of substrate, so these values' errors may be larger. A transition metal's own line in a compound is less sure: r²SCAN missed 6 measured shifts of Ti, Cr, Fe and Co between gases by 0.45 eV on average, or 18% (HSE06 by 0.30 eV). The scale of Hf is set in a metallic crystal, and carries over to other materials less well. On such scales r²SCAN's binding energies of gases were off from measurements by -0.1 to +0.1 eV for Sn, -1.2 to -0.3 eV for Ti, -1.1 to -0.3 eV for Cr, +0.3 to +0.4 eV for Fe and +0.2 to +0.9 eV for Co (at most 0.3%), and no other element was tested. A distance between such a line and another element's has that error too, and shifts between like compounds should be surer. On the molecules by which we chose the PAW files, r²SCAN's shifts differed on average from those of all-electron PySCF, whose whole core relaxes, by 0.18 eV for Si (7%; 6 molecules; 0.11 eV in the final-state part alone), 0.04 eV for Hf (2%; 3 molecules; 0.25 eV in the final-state part alone) and 0.03 eV for O (2%; 8 molecules; 0.05 eV in the final-state part alone). In tests on a few insulators and semiconductors, a line moved by 0.03 eV on average and 0.16 at most with the holes twice as far apart, at the same coverage (21 holes, in PBEsol); by 0.03 eV on average and 0.10 at most with a thicker slab (9 holes, in PBEsol); by 0.01 eV on average and 0.08 at most with a finer k-mesh (15 holes, in PBEsol); by 0.03 eV on average and 0.13 at most with a cutoff of 600 eV and exact projectors (9 holes, in r²SCAN). Between our thin slabs of one compound, the distance of the substrate's own lines from each other varies by up to about 0.4 eV (0.7 in SrTiO₃). No shift of a surface species from a free molecule was checked against measurements, and such a one also has the error of the face's vacuum level. The lines are for this coverage, and include the field of the species in the other cells. In three PBEsol tests outside metals, a quarter of the coverage moved a line by 0.14 to 0.37 eV, or 14 to 27% of the species' change to the vacuum level. A line also depends on its structure: bonds 0.02 Å shorter moved one molecule's Hf 4f by 0.22 eV.", "substrate": {"about": "Its own lines are of a hole on one atom near the clean slab's middle, which is only 4 Å under its outermost atoms, moved by their initial-state shifts to the mean of that element's atoms there.", "binding_energy_eV": {"Hf 4f7/2": {"r²SCAN": 21.57, "HSE06": 21.54, "PBEsol": 21.24}, "O 1s": {"r²SCAN": 535.48, "HSE06": 535.48, "PBEsol": 535.65}}, "standard_deviation_of_those_atoms'_levels_in_r²SCAN_eV": {"Hf": 0.1, "O": 0.33}, "electronic_permittivity_in_the_slab's_middle_in_r²SCAN": 4.5, "change_of_the_vacuum_level_from_the_clean_face's_in_r²SCAN_eV": -0.03}, "lines": [{"line": "Si 2p3/2", "atom": "Si1", "which_is": "Si in SiH3, bonded to 3 H, and to 2 Hf of the surface", "atoms_like_it_with_itself": 1, "bond_lengths_ang": {"H": [1.5, 1.5, 1.54], "surface Hf": [2.86, 3.14]}, "height_over_the_clean_face's_outermost_heavy_atom_ang": 1.3, "binding_energy_eV": {"r²SCAN": 104.47, "HSE06": 104.56, "PBEsol": 104.57}, "shifts": [{"from": "free Si2H6's Si bonded to 3 H and Si", "eV": {"r²SCAN": -2.11, "HSE06": -2.04, "PBEsol": -2.05}, "initial-state_part_in_r²SCAN_eV": -0.48, "final-state_part_in_r²SCAN_eV": -1.63}], "in_r²SCAN": {"bader_charge_without_and_with_the_hole_e": [1.43, 0.93], "species'_gain_of_bader_electrons_with_the_hole": 0.33, "correction_for_the_hole's_images_already_included_eV": 2.5}}, {"line": "Si 2p3/2", "atom": "Si2", "which_is": "Si in SiH3, bonded to 3 H, and to O of the surface", "atoms_like_it_with_itself": 1, "bond_lengths_ang": {"H": [1.48, 1.48, 1.53], "surface O": [1.63]}, "height_over_the_clean_face's_outermost_heavy_atom_ang": 1.6, "binding_energy_eV": {"r²SCAN": 106.94, "HSE06": 107.01, "PBEsol": 106.83}, "shifts": [{"from": "free Si2H6's Si bonded to 3 H and Si", "eV": {"r²SCAN": 0.36, "HSE06": 0.41, "PBEsol": 0.21}, "initial-state_part_in_r²SCAN_eV": 1.31, "final-state_part_in_r²SCAN_eV": -0.95}], "in_r²SCAN": {"bader_charge_without_and_with_the_hole_e": [2.78, 2.16], "species'_gain_of_bader_electrons_with_the_hole": 0.32, "correction_for_the_hole's_images_already_included_eV": 2.57}}, {"line": "Hf 4f7/2", "atom": "Hf3", "which_is": "surface Hf bonded to 6 O and H, and to Si of the species", "atoms_like_it_with_itself": 1, "bond_lengths_ang": {"O": [1.97, 2.04, 2.14, 2.23, 2.28, 2.29], "H": [2.21], "species Si": [3.14]}, "height_over_the_clean_face's_outermost_heavy_atom_ang": -0.8, "binding_energy_eV": {"r²SCAN": 21.4, "HSE06": 21.38, "PBEsol": 21.07}, "shifts": [{"from": "the substrate's own line", "eV": {"r²SCAN": -0.17, "HSE06": -0.16, "PBEsol": -0.17}, "initial-state_part_in_r²SCAN_eV": -0.23, "final-state_part_in_r²SCAN_eV": 0.06}], "in_r²SCAN": {"bader_charge_without_and_with_the_hole_e": [2.61, 2.73], "correction_for_the_hole's_images_already_included_eV": 2.27}}, {"line": "O 1s", "atom": "O4", "which_is": "surface O bonded to 2 Hf, and to Si of the species", "atoms_like_it_with_itself": 1, "bond_lengths_ang": {"Hf": [2.13, 2.22], "species Si": [1.63]}, "height_over_the_clean_face's_outermost_heavy_atom_ang": 0.1, "binding_energy_eV": {"r²SCAN": 536.64, "HSE06": 536.62, "PBEsol": 536.71}, "shifts": [{"from": "the substrate's own line", "eV": {"r²SCAN": 1.16, "HSE06": 1.14, "PBEsol": 1.06}, "initial-state_part_in_r²SCAN_eV": 0.42, "final-state_part_in_r²SCAN_eV": 0.74}], "in_r²SCAN": {"bader_charge_without_and_with_the_hole_e": [-1.51, -0.89], "correction_for_the_hole's_images_already_included_eV": 2.41}}, {"line": "Hf 4f7/2", "atom": "Hf5", "which_is": "surface Hf bonded to 6 O, and to Si of the species", "atoms_like_it_with_itself": 1, "bond_lengths_ang": {"O": [2.05, 2.12, 2.14, 2.17, 2.19, 2.25], "species Si": [2.86]}, "height_over_the_clean_face's_outermost_heavy_atom_ang": -1.3, "binding_energy_eV": {"r²SCAN": 21.31, "HSE06": 21.27, "PBEsol": 21.03}, "shifts": [{"from": "the substrate's own line", "eV": {"r²SCAN": -0.26, "HSE06": -0.27, "PBEsol": -0.21}, "initial-state_part_in_r²SCAN_eV": -0.16, "final-state_part_in_r²SCAN_eV": -0.1}], "in_r²SCAN": {"bader_charge_without_and_with_the_hole_e": [2.52, 2.52], "correction_for_the_hole's_images_already_included_eV": 2.26}}], "agreement_of_the_functionals": {"shifts_whose_sign_they_agree_on": 5, "shifts_whose_sign_they_disagree_on": 0, "their_mean_span": "0.09 eV, or 11% of the shifts' mean size"}, "clean_face's_top_atoms'_binding_energies_in_r²SCAN_eV": ["O bonded to 2 Hf, 0.0 Å deep: 534.35", "Hf bonded to 6 O, 1.4 Å deep: 21.67", "O bonded to 3 Hf, 0.5 Å deep: 535.17", "Hf bonded to 7 O, 1.4 Å deep: 21.33", "O bonded to 4 Hf, 2.2 Å deep: 535.37", "O bonded to 3 Hf, 1.0 Å deep: 535.04", "O bonded to 3 Hf, 2.5 Å deep: 535.28"], "structure": {"about": "In Å, with z along the outward normal. The atoms with lines are numbered, and the rest of the species and the slab's nearest atoms follow.", "cell_ang": [[11.87, 0.0, 0.0], [-4.945, 11.033, 0.0], [0.0, 0.0, 22.0]], "atoms": ["Si1 0.00 0.00 0.00", "Si2 -2.29 3.17 0.32", "Hf3 2.31 0.44 -2.09", "O4 -1.74 3.14 -1.21", "Hf5 -0.74 -0.97 -2.58", "H -3.45 4.14 0.14", "H -2.88 1.90 0.81", "H -1.35 3.77 1.28", "H 0.07 -1.13 0.98", "H 1.50 0.34 -0.04", "H -0.46 1.17 0.82", "O 3.88 -0.41 -1.27", "O 3.23 -0.29 -3.75", "O -2.69 -1.50 -2.21", "O 0.46 0.56 -3.42", "Hf -0.61 2.36 -2.85", "O -0.38 -2.99 -3.20", "O 3.59 2.15 -2.17", "O 1.27 -1.53 -2.00", "O -1.96 0.84 -2.68", "Hf -3.41 4.18 -2.24", "O -1.16 -1.09 -4.79", "O 1.15 2.40 -1.77", "O -2.34 3.42 -3.75", "O -2.00 5.74 -2.15", "O 0.48 -5.03 -1.77", "O -4.49 2.30 -1.84", "O 0.30 4.33 -3.25", "Hf 4.89 -1.24 -2.72", "Hf -3.92 0.21 -2.49", "Hf -0.04 -2.92 -5.29", "Hf 0.14 0.47 -5.56", "Hf 2.36 3.91 -2.46", "Hf 1.71 -3.49 -2.46", "O 1.26 -1.36 -5.48"]}, "run_times": ["the ground state of a slab in VASP, in PBEsol and then r²SCAN and then HSE06, with its answer to a field (116 atoms): 3,262 s on 16 vCPUs (AMD EPYC).", "a core hole of a slab in VASP, in PBEsol and then r²SCAN and then HSE06, 5 runs (116 atoms): 1,704 to 2,788 s each on 16 vCPUs (AMD EPYC, Intel Xeon)."]}